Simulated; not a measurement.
{"formula": "CsAg2AuBr8", "space_group": "P-1", "property": "relaxed structure and formation energy", "method": {"name": "r²SCAN+rVV10", "program": "dft"}, "notes": ["The values with spin–orbit coupling rest on a further run, with no atom moved. All the others leave it out.", "The hull is built from a list of measured and predicted phases of these elements, in the same method. Most of those were relaxed by a learned potential and then loosely by DFT, which in a few left the potential's cell as it was.", "In our tests the cohesive energies of 22 transition metals missed by 0.4 eV per atom on average, and a compound carries its elements' errors in proportion.", "A label such as Br1 counts that element's sites, in the structure's order.", "The formation energy is relative to bcc Cs, fcc Ag, fcc Au and solid Br₂.", "Our list of phases has no other structure of this formula, so none was compared.", "r²SCAN+rVV10 puts Cu's and Ag's filled d levels too high, so such a compound's gap is typically 1 to 2 eV too narrow, and can close."], "caution": "Some of these results are doubtful; see the notes after them.", "values": {"formation_energy_eV_per_atom": -0.551, "energy_above_hull_meV_per_atom": 55, "cohesive_energy_eV_per_atom": 2.45, "band_gap_eV": 0.68, "gap_is_direct": false, "least_direct_gap_eV": 0.88, "density_g_per_cm3": 5.22, "volume_Å3_per_atom": 31.38, "magnetic_order": "none", "formation_energy_with_spin_orbit_eV_per_atom": -0.55, "band_gap_with_spin_orbit_eV": 0.69, "least_direct_gap_with_spin_orbit_eV": 0.88, "dimensions_of_bonding": 3, "is_polar": false, "nearest_neighbours_Å": {"Br–Br": 2.42, "Au–Br": 2.45, "Ag–Br": 2.63, "Cs–Br": 3.74}, "neighbours": {"Cs": "14 Br at 3.74 to 4.38 Å [2 more Br at 4.96 Å]", "Ag": "4 Br at 2.63 to 2.80 Å and 1 Au at 3.32 Å [AgBr₄, with angles of 83 to 126°]", "Au": "4 Br (2 at 2.45 and 2 at 2.47 Å) and 2 Ag at 3.32 Å [AuBr₄ square]", "Br1 and Br2": "1 Au at 2.45 to 2.47 Å, 1 Ag at 2.66 to 2.69 Å (Au–Br–Ag 81 to 126°) and 2 Cs at 4.15 to 4.38 Å", "Br3": "2 Ag at 2.63 and 2.80 Å, 1 Br at 2.95 Å and 2 Cs at 3.74 and 3.94 Å", "Br4": "2 Br at 2.42 and 2.95 Å (177° apart) and 1 Cs at 3.80 Å"}, "shortest_distances_of_other_pairs_Å": {"Ag–Ag": 3.55}, "lowest_mixture_of_other_formulas": [{"formula": "AgAuBr4", "space_group": "C2/c", "share_of_atoms": 0.5, "formation_energy_eV_per_atom": -0.293, "structure_is_by_analogy": true}, {"formula": "CsAgBr3", "space_group": "Pm-3m", "share_of_atoms": 0.417, "formation_energy_eV_per_atom": -1.103, "structure_is_from": "the Materials Project"}, {"formula": "Br2", "share_of_atoms": 0.083}], "energy_above_that_mixture_meV_per_atom": 55}, "structure": {"cell": {"a": 6.691, "b": 7.644, "c": 7.869, "alpha": 91.92, "beta": 74.13, "gamma": 77.82}, "sites": [["Cs", "1a", 0, 0, 0], ["Ag", "2i", 0.4642, 0.5376, 0.2313], ["Au", "1g", 0, 0.5, 0.5], ["Br", "2i", 0.139, 0.4529, 0.7598], ["Br", "2i", 0.1377, 0.7724, 0.4509], ["Br", "2i", 0.4405, 0.2511, 0.0508], ["Br", "2i", 0.4788, 0.0693, 0.3683]], "relaxed_in": "r²SCAN+rVV10", "before_relaxation": {"source": "a calculated one from the Alexandria database", "space_group": "P-1", "cell": {"a": 6.896, "b": 7.704, "c": 8.674, "alpha": 87.19, "beta": 80.8, "gamma": 76.49}, "sites": [["Cs", "1a", 0, 0, 0], ["Ag", "2i", 0.4939, 0.5345, 0.2034], ["Au", "1g", 0, 0.5, 0.5], ["Br", "2i", 0.1161, 0.4858, 0.7604], ["Br", "2i", 0.197, 0.7271, 0.4044], ["Br", "2i", 0.4612, 0.2459, 0.0581], ["Br", "2i", 0.4828, 0.0669, 0.371]]}}, "notes_on_the_results": {"notes": ["DFT reaches this structure both by itself and after a learned potential has taken the relaxation's first steps. No distortion of lower symmetry was looked for, except any that an order of spins or orbitals brings, so the crystal may be unstable against one.", "With a gap as narrow as this crystal's, r²SCAN+rVV10 can put the wrong valley lowest, as it does in Ge.", "The crystal's relaxation moved far from the starting structure.", "Through its 4 Br, Ag shares an edge with 1 Ag, and corners with 2 Au. Through its 4 Br, Au shares corners with 4 Ag. That count leaves out Cs.", "No lower state came from starting with parallel or opposed spins.", "The band gap is indirect, from the zone-boundary point k = (0, 0, 0.5) to a point near k = (0.33, −0.14, 0.02). The least direct gap lies at a point near k = (0.22, 0.03, −0.38). Here k is in the reciprocal axes of the conventional cell."], "on_the_method": {"known_error": "On compounds with a large volume per atom in our tests, it missed measured formation enthalpies by 0.06 eV per atom and volumes by 1.7% on average. Its competing phases and elements may have used any of our builds. Put on one zero, their energies agreed within 0.13 meV per atom in nine of ten, but about one magnetic run in fifty ended in another state."}}, "run_times": {"relaxation_and_ground_state": ["The learned potential PET-MAD, first guess at the structure, which DFT may not use (12 atoms): 9 s on 4 vCPUs (AMD EPYC).", "r²SCAN+rVV10 single point, 7 runs (12 atoms): from 7 s (24 k-points, spin-polarised) to 16 s (144 k-points) on 16 vCPUs (Intel Xeon), summing to 73 s.", "r²SCAN+rVV10 single point, 2 runs (12 atoms, 36 k-points): 11 s (light settings) and 11 s on 4 vCPUs (Intel Xeon).", "r²SCAN+rVV10 relaxation, 4 runs (12 atoms): from 12 s (24 k-points, 5 steps) to 24 s (60 k-points, 12 steps) on 16 vCPUs (Intel Xeon), summing to 73 s.", "r²SCAN+rVV10 single point with band energies, 3 runs (12 atoms, 72 k-points): from 9 s (bands at 45 k-points) to 18 s (bands at 179 k-points) on 16 vCPUs (Intel Xeon), summing to 37 s.", "r²SCAN+rVV10+SOC single point with band energies (12 atoms, 36 k-points, bands at 15 k-points): 20 s on 16 vCPUs (Intel Xeon).", "Together these used 56 vCPU-minutes."]}}